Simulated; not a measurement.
{"formula": "BaMo2O5(SeO3)2", "space_group": "Cmc2_1", "property": "Pockels effect", "method": {"name": "r²SCAN perturbation theory for χ⁽²⁾, the Raman tensors, the Born charges and the vibrations at Γ, in a clamped cell at 0 K and at low optical frequency", "program": "The DFT code, with our own scripts for combining those by Veithen, Gonze and Ghosez's formula", "known_error": "In our tests on ten bulk crystals with gaps over 1.5 eV in r²SCAN, a main entry was typically 16% from the measured one and 0.6 to 1.3 times it, but three or four times off against films of AlN and GaN, and other entries were rougher."}, "notes": ["r is in Voigt's notation, with x, y and z along a, b and c. Symmetry gives the entries that aren't listed, and all change sign in the inverted crystal.", "Each largest value is over all polarisations of the light and directions of the field. The field's sense, which isn't given, is the one that makes r positive, and its parts' signs follow that.", "A field E changes the refractive index n by −n³rE/2.", "The remaining notes are on the crystal's structure and ground state.", "The gap in r²SCAN is typically 20 to 30% too narrow, by our tests."], "values": {"largest_r_pm_per_V": 12.0, "largest_n3r_pm_per_V": 81.8, "largest_n3r_over_the_permittivity_along_the_field_pm_per_V": 7.38, "of_the_largest_r": {"light_polarised": "along c", "field": "along c", "electrons_part_pm_per_V": 3.29, "ions_part_pm_per_V": 8.69, "clamped_permittivity_along_the_field": 11.1, "vibrations_that_give_most": [{"frequency_cm-1": 89, "part_pm_per_V": 2.01, "kinetic_energy": "72% on Ba and 14% on O"}, {"frequency_cm-1": 229, "part_pm_per_V": 1.34, "kinetic_energy": "76% on O and 17% on Mo"}, {"frequency_cm-1": 123, "part_pm_per_V": 1.0, "kinetic_energy": "90% on O"}]}, "r_pm_per_V": {"r33": 12.0, "r51": 3.22, "r23": -2.44, "r42": -1.0, "r13": -0.41}, "electrons_parts_pm_per_V": {"r33": 3.29, "r51": 0.17, "r23": -0.28, "r42": -0.27, "r13": 0.15}, "ions_parts_pm_per_V": {"r33": 8.69, "r51": 3.05, "r23": -2.16, "r42": -0.74, "r13": -0.55}, "refractive_indices_for_light_polarised": {"along a": 2.042, "along b": 1.847, "along c": 1.897}}, "structure": {"cell": {"a": 15.847, "b": 7.99, "c": 7.847}, "sites": [["Ba", "4a", 0, 0.2281, 0], ["Mo", "8b", 0.1082, 0.2661, 0.4886], ["Se", "8b", 0.2087, 0.0849, 0.1384], ["O", "4a", 0, 0.184, 0.4106], ["O", "8b", 0.0897, 0.2422, 0.7026], ["O", "8b", 0.0915, 0.4757, 0.4582], ["O", "8b", 0.1409, 0.2263, 0.2258], ["O", "8b", 0.1424, 0.0066, 0.9886], ["O", "8b", 0.2354, 0.2784, 0.5095]], "relaxed_in": "r²SCAN", "starting_structure": "a calculated one from the Materials Project"}, "ground_state": {"method": "r²SCAN", "program": "dft", "energy_above_hull_meV_per_atom": 0, "magnetic_order": "none"}, "notes_on_the_results": {"notes": ["The electrons' response keeps r²SCAN's own gap, which is about 2.8 eV on its k-mesh, though a mesh can miss the band edges. The cell is clamped, as above its acoustic resonances, so the part that a piezoelectric strain adds is left out.", "The product n³r is largest for about the same light and field as r.", "The ratio of n³r to the clamped permittivity along the field is largest for about the same light and field as r."]}, "run_times": {"this_property": ["r²SCAN DFPT Raman tensors and χ⁽²⁾ with their ground state (32 atoms, 3×3×3 k-mesh, further k-points of its own for the field's response): 2.2 min on 16 vCPUs (AMD EPYC).", "r²SCAN DFPT Γ-point phonons, permittivity and Born charges with their ground state (32 atoms, 36 k-points, further k-points of its own for the field's response): 2.8 min on 16 vCPUs (AMD EPYC).", "Together these used 80 vCPU-minutes."]}}